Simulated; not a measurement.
{"series": "Interstitial O, in a stack of amorphous ZrO₂ between Pt(111) electrodes, by its depth", "what_changes": "its depth", "about": "These values are gathered from the members' own records, and the series may have further members that aren't given here. A pair of members is compared in the methods that have both. The methods disagree on it if two put it in opposite orders, each by more than any stated margin, and it's otherwise too close to tell if one is within that margin. Signs are counted likewise. A percentage is null where the mean size is within the margin. Agreement between methods doesn't show that they're right.", "quantities": [{"quantity": "the formation energy at the electrode's Fermi level, with atoms from their elements, in eV", "methods_and_checks": ["Plane-wave PAW DFT, with waves that fade out about a cutoff of 510 eV and end at 561, a shifted 2×2×1 k-mesh and 0.2 eV of Gaussian smearing, extrapolated to none. The meta-GGA r²SCAN relaxed all the atoms, and so did the screened hybrid HSE06 for a defect that was put over 3.5 Å into the oxide. The other values, with the meta-GGA LAK's and the GGA PBEsol's, are single points on r²SCAN's structures. Each functional's last run had a search for lower electronic states, and a free spin unless a note says otherwise. A hybrid gives the oxide the widest gap of these, and is the least suited to the metal. Against 10 measured barriers for electrons, in stacks with stoichiometric interfaces, HSE06 was 1.34 eV off on average (42% of their size), mostly too low. That failed our check, as it did no better between like cases than predicting no change. Against 8 measured barriers for electrons, in stacks with oxidised interfaces, HSE06 was 0.80 eV off on average (25% of their size), mostly too low. That failed our check, as it did no better between like cases than predicting no change. A defect's shift of the barrier had the measured sign in 9 of 9 cases in HSE06, as a median over sites, though 7 of those medians were under 0.1 eV. No formation energy or size of a shift was checked. The members also differ in their sites' own bonding. The cell is neutral, so any charge on the defect comes from the electrodes, whose Fermi level sets it. Every value is for this cell's 9.9 × 10¹³ defects per cm², with no correction to a lone defect. Inside the oxide that density favours smaller charges, lowers a positive defect's levels and raises a negative one's. No value has vibrations or temperature. In r²SCAN this glass's bands lie about 0.5 eV higher in its middle than near its faces, which a charged defect feels, and which the given edges average out."], "members": [{"member": "3.7 Å inside the electrode from interface 1", "note": "The defect's forces on r²SCAN's structure reach 0.6 eV/Å in HSE06, so a relaxation of its own would lower that energy. With a free spin HSE06 makes a false magnet of this electrode (0.48 μB on its average atom), so its values here have no spin. With a free spin LAK makes a false magnet of this electrode (0.45 μB on its average atom), so its values here have no spin.", "HSE06": 0.89, "LAK": 0.89, "r²SCAN": 0.91, "PBEsol": 1.06}, {"member": "1.1 Å from the electrode's outer plane at interface 1", "note": "With a free spin HSE06 makes a false magnet of this electrode (0.48 μB on its average atom), so its values here have no spin. With a free spin LAK makes a false magnet of this electrode (0.45 μB on its average atom), so its values here have no spin.", "HSE06": -1.39, "LAK": -1.34, "r²SCAN": -1.52, "PBEsol": -1.58}, {"member": "0.9 Å from the electrode's outer plane at interface 2", "note": "The barrier's shift is this form's, and not the defect's in general. In r²SCAN another form is 0.09 eV higher, and at this cell's density shifts it by +0.23 eV instead of +0.06. With a free spin HSE06 makes a false magnet of this electrode (0.48 μB on its average atom), so its values here have no spin. With a free spin LAK makes a false magnet of this electrode (0.45 μB on its average atom), so its values here have no spin.", "HSE06": -1.17, "LAK": -1.07, "r²SCAN": -1.29, "PBEsol": -1.37}], "agreement": {"margin": 0.05, "all methods": {"on_each_member's_sign": {"agree": 3, "disagree": 0}, "on_each_pair's_order": {"agree": 3, "disagree": 0}}, "LAK against HSE06": {"on_each_member's_sign": {"agree": 3, "disagree": 0}, "on_each_pair's_order": {"agree": 3, "disagree": 0}, "mean_difference": 0.05, "mean_absolute_difference_as_percent_of_the_mean_size": 4.3, "mean_absolute_difference_in_changes_between_members_as_percent_of_their_mean_size": 4.4}, "r²SCAN against HSE06": {"on_each_member's_sign": {"agree": 3, "disagree": 0}, "on_each_pair's_order": {"agree": 3, "disagree": 0}, "mean_difference": -0.0767, "mean_absolute_difference_as_percent_of_the_mean_size": 7.8, "mean_absolute_difference_in_changes_between_members_as_percent_of_their_mean_size": 6.6}, "PBEsol against HSE06": {"on_each_member's_sign": {"agree": 3, "disagree": 0}, "on_each_pair's_order": {"agree": 3, "disagree": 0}, "mean_difference": -0.0733, "mean_absolute_difference_as_percent_of_the_mean_size": 16.2, "mean_absolute_difference_in_changes_between_members_as_percent_of_their_mean_size": 16.2}}}, {"quantity": "the shift of the electron barrier at the nearer interface, in eV", "methods_and_checks": ["Plane-wave PAW DFT, with waves that fade out about a cutoff of 510 eV and end at 561, a shifted 2×2×1 k-mesh and 0.2 eV of Gaussian smearing, extrapolated to none. The meta-GGA r²SCAN relaxed all the atoms, and so did the screened hybrid HSE06 for a defect that was put over 3.5 Å into the oxide. The other values, with the meta-GGA LAK's and the GGA PBEsol's, are single points on r²SCAN's structures. Each functional's last run had a search for lower electronic states, and a free spin unless a note says otherwise. A hybrid gives the oxide the widest gap of these, and is the least suited to the metal. Against 10 measured barriers for electrons, in stacks with stoichiometric interfaces, HSE06 was 1.34 eV off on average (42% of their size), mostly too low. That failed our check, as it did no better between like cases than predicting no change. Against 8 measured barriers for electrons, in stacks with oxidised interfaces, HSE06 was 0.80 eV off on average (25% of their size), mostly too low. That failed our check, as it did no better between like cases than predicting no change. A defect's shift of the barrier had the measured sign in 9 of 9 cases in HSE06, as a median over sites, though 7 of those medians were under 0.1 eV. No formation energy or size of a shift was checked. The members also differ in their sites' own bonding. The cell is neutral, so any charge on the defect comes from the electrodes, whose Fermi level sets it. Every value is for this cell's 9.9 × 10¹³ defects per cm², with no correction to a lone defect. Inside the oxide that density favours smaller charges, lowers a positive defect's levels and raises a negative one's. No value has vibrations or temperature. In r²SCAN this glass's bands lie about 0.5 eV higher in its middle than near its faces, which a charged defect feels, and which the given edges average out."], "members": [{"member": "3.7 Å inside the electrode from interface 1", "note": "The defect's forces on r²SCAN's structure reach 0.6 eV/Å in HSE06, so a relaxation of its own would lower that energy. With a free spin HSE06 makes a false magnet of this electrode (0.48 μB on its average atom), so its values here have no spin. With a free spin LAK makes a false magnet of this electrode (0.45 μB on its average atom), so its values here have no spin.", "HSE06": -0.11, "LAK": -0.1, "r²SCAN": -0.11, "PBEsol": -0.1}, {"member": "1.1 Å from the electrode's outer plane at interface 1", "note": "With a free spin HSE06 makes a false magnet of this electrode (0.48 μB on its average atom), so its values here have no spin. With a free spin LAK makes a false magnet of this electrode (0.45 μB on its average atom), so its values here have no spin.", "HSE06": 0.0, "LAK": -0.01, "r²SCAN": -0.01, "PBEsol": -0.01}, {"member": "0.9 Å from the electrode's outer plane at interface 2", "note": "The barrier's shift is this form's, and not the defect's in general. In r²SCAN another form is 0.09 eV higher, and at this cell's density shifts it by +0.23 eV instead of +0.06. With a free spin HSE06 makes a false magnet of this electrode (0.48 μB on its average atom), so its values here have no spin. With a free spin LAK makes a false magnet of this electrode (0.45 μB on its average atom), so its values here have no spin.", "HSE06": 0.06, "LAK": 0.06, "r²SCAN": 0.06, "PBEsol": 0.05}], "agreement": {"margin": 0.02, "all methods": {"on_each_member's_sign": {"agree": 2, "disagree": 0, "too_close_to_tell": 1}, "on_each_pair's_order": {"agree": 3, "disagree": 0}}, "LAK against HSE06": {"on_each_member's_sign": {"agree": 2, "disagree": 0, "too_close_to_tell": 1}, "on_each_pair's_order": {"agree": 3, "disagree": 0}, "mean_difference": 0.0, "mean_absolute_difference_as_percent_of_the_mean_size": 11.8, "mean_absolute_difference_in_changes_between_members_as_percent_of_their_mean_size": 11.8}, "r²SCAN against HSE06": {"on_each_member's_sign": {"agree": 2, "disagree": 0, "too_close_to_tell": 1}, "on_each_pair's_order": {"agree": 3, "disagree": 0}, "mean_difference": -0.00333, "mean_absolute_difference_as_percent_of_the_mean_size": 5.9, "mean_absolute_difference_in_changes_between_members_as_percent_of_their_mean_size": 5.9}, "PBEsol against HSE06": {"on_each_member's_sign": {"agree": 2, "disagree": 0, "too_close_to_tell": 1}, "on_each_pair's_order": {"agree": 3, "disagree": 0}, "mean_difference": -0.00333, "mean_absolute_difference_as_percent_of_the_mean_size": 17.6, "mean_absolute_difference_in_changes_between_members_as_percent_of_their_mean_size": 11.8}}}]}